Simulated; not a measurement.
{"formula": "ScMg2Zr4", "space_group": "Cmmm", "property": "relaxed structure and formation energy", "method": {"name": "r²SCAN", "program": "dft", "known_error": "On alloys and other crystals with few anions or none in our tests, it missed measured formation enthalpies by 0.05 eV per atom and volumes by 1.5% on average. Its competing phases and elements may have used any of our builds. Put on one zero, their energies agreed within 0.13 meV per atom in nine of ten, but about one magnetic run in fifty ended in another state."}, "notes": ["A learned potential took the relaxation's first steps, and DFT finished it. No distortion of lower symmetry was looked for, except any that an order of spins or orbitals brings, so the crystal may be unstable against one.", "The hull is built from a list of measured and predicted phases of these elements, in the same method. Most of those were relaxed by a learned potential and then loosely by DFT, which in a few left the potential's cell as it was.", "In our tests the cohesive energies of 22 transition metals missed by 0.4 eV per atom on average, and a compound carries its elements' errors in proportion.", "The states at the Fermi level are averaged over about 0.1 eV.", "A label such as Zr1 counts that element's sites, in the structure's order.", "The formation energy is relative to hcp Sc (ferromagnetic in r²SCAN, unlike the real metal; the moments lower that metal by about 40 meV per Sc atom), hcp Mg and ω-Zr (lower in r²SCAN than its usual form).", "Our list of phases has no other structure of this formula, so none was compared."], "caution": "Some of these results are doubtful; see the notes after them.", "structure": {"cell": {"a": 3.12, "b": 34.45, "c": 3.102}, "sites": [["Sc", "2a", 0, 0, 0], ["Mg", "4j", 0, 0.2901, 0.5], ["Zr", "4i", 0, 0.1379, 0], ["Zr", "4j", 0, 0.4277, 0.5]], "relaxed_in": "r²SCAN", "before_relaxation": {"source": "a calculated one from the Alexandria database", "space_group": "Cmmm", "cell": {"a": 3.106, "b": 34.409, "c": 3.095}, "sites": [["Sc", "2a", 0, 0, 0], ["Mg", "4j", 0, 0.2897, 0.5], ["Zr", "4i", 0, 0.1385, 0], ["Zr", "4j", 0, 0.4282, 0.5]]}}, "values": {"formation_energy_eV_per_atom": 0.071, "energy_above_hull_meV_per_atom": 105, "cohesive_energy_eV_per_atom": 4.24, "band_gap_eV": 0.0, "states_at_fermi_level_per_eV_per_atom": 0.83, "unenhanced_sommerfeld_coefficient_mJ_per_K2_per_mol_of_atoms": 1.96, "density_g_per_cm3": 4.57, "volume_Å3_per_atom": 23.81, "magnetic_order": "ferromagnetic", "kind_of_order_is_decided_in_this_method": false, "net_moment_μB_per_formula_unit": 1.37, "dimensions_of_bonding": 3, "is_polar": false, "nearest_neighbours_Å": {"Mg–Mg": 3.1, "Sc–Sc": 3.1, "Zr–Zr": 3.1}, "neighbours": {"Sc": "4 Sc (2 at 3.10 and 2 at 3.12 Å) and 8 Zr at 3.32 Å [cuboctahedron]", "Mg": "6 Mg (2 at 3.10, 2 at 3.12 and 2 at 3.17 Å) and 4 Zr at 3.31 Å", "Zr1": "8 Zr (2 at 3.10, 2 at 3.12 and 4 at 3.15 Å) and 4 Mg at 3.31 Å [cuboctahedron]", "Zr2": "8 Zr (2 at 3.10, 2 at 3.12 and 4 at 3.15 Å) and 4 Sc at 3.32 Å [cuboctahedron]"}, "lowest_mixture_of_other_formulas": [{"formula": "ScZr8", "space_group": "P6/mmm", "share_of_atoms": 0.429, "formation_energy_eV_per_atom": -0.02, "structure_is_by_analogy": true}, {"formula": "ScMg2Zr", "space_group": "P4mm", "share_of_atoms": 0.381, "formation_energy_eV_per_atom": -0.057, "structure_is_from": "Alexandria"}, {"formula": "MgZr", "space_group": "P4/nmm", "share_of_atoms": 0.191, "formation_energy_eV_per_atom": -0.023, "structure_is_from": "OQMD"}], "energy_above_that_mixture_meV_per_atom": 105}, "notes_on_the_results": {"notes": ["The magnetic order is undecided, since the lowest states are too close to rank with confidence. DFT often gives a metal weak moments that the real one lacks, so this one's may not be real."]}, "run_times": {"relaxation_and_ground_state": ["The learned potential PET-MAD, first guess at the structure, which DFT may not use (7 atoms): 16 s on 4 vCPUs (AMD EPYC).", "r²SCAN single point, 11 runs (7 atoms): from 12 s (176 k-points, light settings) to 57 s (360 k-points, spin-polarised, light settings) on 4 vCPUs, summing to 5.4 min.", "r²SCAN single point, 10 runs (spin-polarised): from 13 s (14 atoms, 120 k-points, light settings) to 61 s (28 atoms, 90 k-points, light settings) on 16 vCPUs, summing to 4.7 min.", "r²SCAN relaxation, 3 runs (spin-polarised): from 15 s (7 atoms, 240 k-points, 5 steps) to 24 s (14 atoms, 242 k-points, 4 steps) on 16 vCPUs (AMD EPYC), summing to 56 s.", "r²SCAN single point, 2 runs (14 atoms, spin-polarised, light settings): 42 s (90 k-points) and 5.3 min (154 k-points) on 16 vCPUs.", "r²SCAN single point (14 atoms, 90 k-points, spin-polarised, light settings): 7.1 min on 4 vCPUs (AMD EPYC).", "r²SCAN single point with band energies (7 atoms, 484 k-points, bands at 263 k-points, spin-polarised): 20 s on 16 vCPUs (AMD EPYC).", "Together these used 4.0 vCPU-hours."]}}